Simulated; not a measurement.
{"formula": "BaMnPF", "space_group": "P4/nmm", "property": "Raman spectrum", "method": {"name": "harmonic modes at Γ, from force constants by displacements in r²SCAN, and Raman tensors by perturbation theory in PBEsol, with Placzek's formula for a powder's areas at 532 nm and 300 K, off resonance", "program": "The DFT code, with our own scripts for the modes, their symmetries and their areas", "known_error": "In our tests on 11 magnets with a gap, ten of them with a U, half of 62 measured Raman lines were met within 1.2%, and nine in ten within 3.8%."}, "notes": ["Strongest means of largest area. Widths aren't calculated, and a narrow line may stand taller.", "At third order the DFT code takes a magnet only in a GGA without a U, whose gap is usually far too narrow, and the response may then be several times too large. So the lines' areas, the permittivity and any longitudinal frequency are unsettled, and nothing that rests on them counts as a value.", "Only a few kinds of bond are examined in naming a mode's motion, so it may also stretch others.", "Scattering by magnons is left out.", "The remaining notes are on the crystal's structure and ground state.", "r²SCAN can choose the wrong magnetic order, or give one to a crystal that really has none."], "caution": "Some of these results are doubtful; see the notes after them.", "values": {"lines_allowed_by_symmetry": 8, "strongest_line_cm-1": null, "strongest_line_percent_of_area": null, "strongest_line_efficiency_1e-9_per_cm_per_sr": null, "total_efficiency_1e-9_per_cm_per_sr": null, "lines": [{"frequency_cm-1": 83, "symmetry": "Eg", "area_percent_of_strongest": null, "kinetic_energy_and_motion": "Ba 98%"}, {"frequency_cm-1": 143, "symmetry": "A1g", "area_percent_of_strongest": null, "kinetic_energy_and_motion": "Ba 97%"}, {"frequency_cm-1": 159, "symmetry": "Eg", "area_percent_of_strongest": null, "kinetic_energy_and_motion": "Mn 70%, P 30%"}, {"frequency_cm-1": 166, "symmetry": "B1g", "area_percent_of_strongest": null, "kinetic_energy_and_motion": "Mn 100%"}, {"frequency_cm-1": 209, "symmetry": "B1g", "area_percent_of_strongest": null, "kinetic_energy_and_motion": "F 100%; stretches Ba–F"}, {"frequency_cm-1": 267, "symmetry": "A1g", "area_percent_of_strongest": null, "kinetic_energy_and_motion": "P 97%; stretches Mn–P"}, {"frequency_cm-1": 269, "symmetry": "Eg", "area_percent_of_strongest": null, "kinetic_energy_and_motion": "P 67%, Mn 29%; stretches Mn–P"}, {"frequency_cm-1": 271, "symmetry": "Eg", "area_percent_of_strongest": null, "kinetic_energy_and_motion": "F 94%; stretches Ba–F"}], "optical_modes_by_where_symmetry_allows_them": {"Raman": "2A1g + 2B1g + 4Eg", "infrared": "3A2u + 3Eu"}, "mean_electronic_permittivity_in_PBEsol": null}, "structure": {"origin_choice": 2, "cell": {"a": 4.166, "c": 9.523}, "sites": [["Ba", "2c", 0.25, 0.25, 0.3329], ["Mn", "2a", 0.75, 0.25, 0], ["P", "2c", 0.25, 0.25, 0.8593], ["F", "2b", 0.75, 0.25, 0.5]], "relaxed_in": "r²SCAN", "starting_structure": "a measured one from the Crystallography Open Database"}, "ground_state": {"method": "r²SCAN", "program": "dft", "energy_above_hull_meV_per_atom": 0, "magnetic_order": "antiferromagnetic"}, "notes_on_the_results": {"notes": ["By the unsettled areas, the line of largest area, at 267 cm⁻¹ and of symmetry A1g, has an efficiency of 13444 × 10⁻⁹ per cm and steradian, and 81% of the area of all the lines. Together, they have 16527 × 10⁻⁹ per cm and steradian.", "In the vibration at 267 cm⁻¹, with the largest move of an atom taken as 0.1 Å, the first-order changes of length include +0.05 Å for Mn–P (2.48 Å long) and −0.06 Å for Ba–P (3.47 Å long).", "With a least direct gap of only 0.68 eV in PBEsol, the Raman strengths are rough, and in our test a gap of 1.2 eV gave ZnO the wrong strongest line. They grow fast as a gap narrows, so any error in the gap shows in them, and a laser of 2.33 eV that is near the real gap, or above it, gives other strengths, by resonance.", "A separate calculation of its harmonic spectrum, by frozen waves, found no imaginary mode at its own wavevectors.", "The remaining notes are on the crystal's structure and ground state.", "Without a U, the gap in r²SCAN of a compound with moments on an open d shell can be several times too narrow."]}, "run_times": {"this_property": ["r²SCAN finite-difference Γ-point phonons with their ground state (8 atoms, 128 k-points, spin-polarised): 3.0 min on 16 vCPUs (AMD EPYC).", "PBEsol single point, 2 runs (8 atoms, spin-polarised): 9 s (64 k-points) and 17 s (256 k-points) on 4 vCPUs (AMD EPYC).", "PBEsol DFPT Raman tensors and χ⁽²⁾ with their ground state (8 atoms, 108 k-points, 784-point non-uniform k-mesh for the field's response in a reduced basis, spin-polarised): 9.6 min on 16 vCPUs (AMD EPYC).", "PBEsol single point with band energies, 2 runs (8 atoms, 256 k-points, spin-polarised): 17 s (bands at 10 k-points) and 32 s (bands at 91 k-points) on 4 vCPUs (AMD EPYC).", "Together these used 3.4 vCPU-hours."]}}